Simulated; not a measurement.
{"formula": "Ti2Ge", "space_group": "I4/mcm", "property": "plasma frequency and Fermi velocity", "method": {"name": "r²SCAN", "program": "The DFT code and BoltzTraP2 26.3.1", "known_error": "In our tests on 28 metals, its plasma frequencies missed the measured ones by 13% in the median and were mostly too high, most of all in the magnets Fe and FeSn, at 1.7 and 2.6 times the measured."}, "notes": ["BoltzTraP2 interpolated the bands from 3610 irreducible k-points. The sums over the Fermi surface are at 300 K, without spin–orbit coupling. The plasma frequency is Drude's, unscreened. All electrons are taken to have one mean free path λ, which isn't calculated. Correlations that make electrons heavier are left out."], "structure": {"cell": {"a": 6.184, "c": 5.064}, "sites": [["Ti", "8h", 0.1517, 0.6517, 0], ["Ge", "4a", 0, 0, 0.25]], "relaxed_in": "r²SCAN", "starting_structure": "a calculated one from the Alexandria database"}, "values": {"plasma_frequency_eV": 3.35, "rms_fermi_velocity_1e5_m_per_s": 3.84, "resistivity_times_mean_free_path_1e-16_ohm_m2": 18.2, "lowest_plasma_frequency_eV": 2.68, "highest_plasma_frequency_eV": 4.4, "resistivity_times_mean_free_path_along_best_axis_1e-16_ohm_m2": 11.2, "resistivity_times_mean_free_path_along_worst_axis_1e-16_ohm_m2": 26.4}, "ground_state": {"method": "r²SCAN", "program": "dft", "energy_above_hull_meV_per_atom": 60, "magnetic_order": "none"}, "notes_on_the_results": {"notes": ["The plasma frequency is 2.68 eV in the ab plane and 4.40 along c, with a root mean square of 3.35. On their own k-mesh, these sums have 0.47 states per eV and atom at the Fermi level.", "The resistivity times λ is 26.4 × 10⁻¹⁶ Ω m² in the ab plane and 11.2 along c, with a harmonic mean of 18.2.", "The remaining notes are on the crystal's structure and ground state.", "The crystal lies 60 meV per atom above another structure of this formula, one from Alexandria in space group P-62m."]}, "run_times": {"this_property": ["r²SCAN single point with band energies, 6 runs (6 atoms, 8×8×8 k-mesh): from 6 s (bands at 75 k-points) to 12 s (bands at 320 k-points) on 4 vCPUs (AMD EPYC), summing to 57 s.", "r²SCAN single point with band energies, 4 runs (6 atoms, 8×8×8 k-mesh): from 6 s (bands at 480 k-points) to 16 s (bands at 1,805 k-points) on 16 vCPUs (AMD EPYC), summing to 45 s.", "BoltzTraP2, band interpolation and Boltzmann transport, 4 runs (6 atoms): from 4 s (5 bands, 75 irreducible k-points) to 13 s (6 bands, 1,330 irreducible k-points) on 4 vCPUs, summing to 28 s.", "BoltzTraP2, band interpolation and Boltzmann transport (6 atoms, 6 bands, 3,610 irreducible k-points): 72 s on 32 vCPUs (AMD EPYC).", "Together these used 56 vCPU-minutes."]}}